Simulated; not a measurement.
{"formula": "BaAgSF", "space_group": "P4/nmm", "property": "pair of antisites", "of": {"defect": "Ag and Ba on each other's sites", "charge": 0}, "method": {"name": "r²SCAN supercell, relaxed in a fixed cell", "program": "dft", "known_error": "It wasn't checked against measurement; in our tests larger cells changed it by up to 0.52 eV, and may change it by more where the two atoms aren't neighbours or leave their sites."}, "notes": ["Only the neutral defect was calculated, though in a crystal with a gap a charged one may cost less.", "The remaining notes are on the crystal's structure and ground state.", "r²SCAN puts Cu's and Ag's filled d levels too high, so such a compound's gap is typically 0.6 to 1.1 eV too narrow, and can close."], "caution": "Some of these results are doubtful; see the notes after them.", "values": {"energy_to_exchange_two_nearby_atoms_eV": null}, "structure": {"origin_choice": 2, "cell": {"a": 4.245, "c": 9.37}, "sites": [["Ag", "2a", 0.75, 0.25, 0], ["Ba", "2c", 0.25, 0.25, 0.3339], ["S", "2c", 0.25, 0.25, 0.8239], ["F", "2b", 0.75, 0.25, 0.5]], "relaxed_in": "r²SCAN", "starting_structure": "a calculated one from the Materials Project"}, "ground_state": {"method": "r²SCAN", "program": "dft", "energy_above_hull_meV_per_atom": 0, "magnetic_order": "none"}, "notes_on_the_results": {"notes": ["Its energy isn't settled. Of the 24 atoms over 5.0 Å away, it moves 3 by more than the 0.5 Å that is allowed. The largest such move is Ag's 1.49 Å, so the supercell may be too small for it, or the crystal unstable. In a supercell of 64 atoms that repeats every 12.0 Å, the calculation gave 3.35 eV for the exchange of Ag–Ba (3.78 Å). A lone swap's energy in this crystal may be very different, so nothing here counts as a value. A learned potential (PET-OMat) gave DFT its first guess."]}, "run_times": {"this_property": ["The learned potential PET-OMat, relaxations of a supercell with an antisite pair (64 atoms, 1 defect position): 74 s on 16 vCPUs (AMD EPYC).", "r²SCAN relaxation in a fixed cell, 3 runs (64 atoms, 9 k-points): from 42 s (8 steps) to 97 s (12 steps) on 16 vCPUs (AMD EPYC), summing to 3.2 min.", "r²SCAN single point, 6 runs (64 atoms): from 34 s (16 k-points) to 59 s (9 k-points, spin-polarised) on 16 vCPUs (AMD EPYC), summing to 4.8 min.", "r²SCAN single point, 2 runs (8 atoms): 7 s (72 k-points) and 9 s (128 k-points) on 4 vCPUs (AMD EPYC).", "Together these used 2.5 vCPU-hours.", "Its runs, timed or not, include those on the perfect crystal."]}}